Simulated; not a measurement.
{"formula": "Zr3RhO", "space_group": "Cmcm", "property": "optical response and colour of a metal", "method": {"name": "r²SCAN", "program": "dft", "known_error": "In our tests on 21 metals, its reflectance near 633 nm missed the measured one by 4 percentage points in the median, but by 19 to 28 in copper, TiN and AuAl₂, and in an earlier test by 38 in VN."}, "notes": ["The spectrum is that of independent particles, without local fields or spin–orbit coupling. The free electrons' damping isn't calculated, but taken as 0.1 eV. The transitions between bands are smeared by 0.1 eV, and their lifetimes, which would smooth peaks and dips, are left out.", "A reflectance is a flat surface's at normal incidence, and the colour is that of its mirror reflection in daylight. They and ε are means over polarisations. The film is free-standing and has that mean ε, and the sunlight is AM1.5G. The sphere is far smaller than the wavelength, and a value for a range is a mean over photon energy.", "The lowest plasmon is taken as the first energy at which ε₁ rises through zero with an ε₂ under 2, or under 5 if that zero is sharp. The strongest peak of energy loss can lie far higher. Over 8 eV ε₁ often grazes zero, so the plasmon can be many eV wide, and another zero could have counted. Its energy hasn't been tested against measurement."], "values": {"unscreened_plasma_energy_of_free_electrons_eV": 3.64, "least_unscreened_plasma_energy_over_polarisations_eV": 2.7, "polarisation_of_plasmon_and_onset": "along a", "lowest_plasmon_eV": 9.95, "interband_onset_eV": null, "reflectance_percent": {"450 nm": 49, "550 nm": 53, "633 nm": 55, "650 nm": 55}, "permittivity_at_633_nm": {"ε1": -0.85, "ε2": 20}, "interband_ε2": {"0.5 eV": 57, "0.75 eV": 40, "1 eV": 36, "1.25 eV": 30, "1.5 eV": 28, "2 eV": 19, "3 eV": 11, "5 eV": 10}, "plasmonic_quality_−ε1/ε2_at_633_nm": 0.04, "colour_CIELAB": {"L*": 78, "a*": -3, "b*": 5, "C*": 5}, "sunlight_absorbed_by_an_opaque_piece_percent": 43, "daylight_through_a_10_nm_film_percent": 24, "width_of_hyperbolic_range_eV": 0.0, "absorption_of_a_small_sphere_in_water_um2_per_um3": {"400 to 700 nm": 17, "700 to 1350 nm": 4.7}, "mean_interband_ε2_from_800_to_2500_nm": 36}, "structure": {"cell": {"a": 3.356, "b": 11.194, "c": 8.941}, "sites": [["Zr", "4c", 0, 0.0592, 0.25], ["Zr", "8f", 0, 0.3657, 0.0588], ["Rh", "4c", 0, 0.7533, 0.25], ["O", "4a", 0, 0, 0]], "relaxed_in": "r²SCAN", "starting_structure": "a calculated one from the Alexandria database"}, "ground_state": {"method": "r²SCAN", "program": "dft", "energy_above_hull_meV_per_atom": 0, "magnetic_order": "none"}, "notes_on_the_results": {"notes": ["The free electrons' plasma energy is 3.64 eV (4.3 along a, 3.8 along b and 2.7 along c). The plasmon is given for light polarised along a, where the crystal conducts best. That polarisation's ε₁ first rises through zero at 3.11 eV, but with an ε₂ of 10 that is too damped to count as a plasmon. The lowest zero that is sharp, or has little loss, is the plasmon at 9.95 eV.", "Up to 8 eV, the mean ε₂ of the transitions between bands has a local peak of 13 at 4.1 eV. For light polarised along a, the ε₂ of the transitions between bands is already over 1 at 0.3 eV, the lowest energy that is looked at, so no onset is given. A clear window, in which it stays under 1 just above the plasmon, is looked for only where the plasmon lies under 5 eV.", "At 633 nm, by axis, ε is −6.6 + 20i along a, −0.88 + 21i along b and 4.9 + 18i along c. Depending on the polarisation, it reflects 61% along a, 56% along b and 48% along c, a contrast of 13 points.", "The absorption of a small sphere of it in water has no strong, clear peak between 0.5 and 5 eV, but rises to 50 μm² per μm³ by 5 eV. The sphere's plasmon needs ε₁ near −3.5 and a small ε₂.", "From 0.57 eV to 2.73 eV, ε₁ is negative for one polarisation and positive for another, and that is the widest of several such stretches. But to count as hyperbolic it has to be larger in size than ε₂ in both, and no such range is 0.05 eV wide. Within that stretch it comes nearest at 0.84 eV, where ε is −18 + 53i along a, 6.7 + 28i along b and 11 + 36i along c."]}, "run_times": {"this_property": ["r²SCAN single point with independent-particle optics (10 atoms, 432 k-points, 91 empty bands): 62 min on 4 vCPUs (AMD EPYC)."]}}